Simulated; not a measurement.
{"formula": "Ba2NF", "space_group": "R-3m", "property": "electronic permittivity and Born charges", "method": {"name": "HSE06 perturbation theory, with the ions held, on the structure from r²SCAN", "program": "dft", "known_error": "In our tests of HSE06 on 19 crystals without moments, the electronic permittivity was typically 2% from the measured one, and at worst 35% too low."}, "notes": ["The indices and the reflectance, at normal incidence, hold well below the gap and above the vibrations, and the polarisability is by Clausius and Mossotti's relation. A single permittivity is a mean over directions, and the single index and the reflectance follow from the mean electronic permittivity. The principal indices are listed lowest first, and the birefringence is their spread.", "Tensors have x along a and y in the plane of a and b, and a Born tensor is that of the atom at its site's listed position, with a row for each direction of the field.", "The structure's stability wasn't tested in HSE06.", "The remaining notes are on the crystal's structure and ground state.", "The gap in r²SCAN is typically 20 to 30% too narrow, by our tests."], "caution": "Some of these results are doubtful; see the notes after them.", "structure": {"cell": {"a": 3.995, "c": 19.915}, "sites": [["Ba", "6c", 0, 0, 0.2578], ["N", "3a", 0, 0, 0], ["F", "3b", 0, 0, 0.5]], "relaxed_in": "r²SCAN", "starting_structure": "a calculated one from the Materials Project"}, "values": {"electronic_permittivity": 4.39, "refractive_index": 2.09, "principal_refractive_indices": [1.95, 2.162, 2.162], "birefringence": 0.212, "reflectance_below_the_gap": 0.125, "electronic_polarisability_Å3_per_formula_unit": 11.6, "electronic_permittivity_tensor": [[4.68, 0, 0], [0, 4.68, 0], [0, 0, 3.8]], "born_charges_e": [{"site": "Ba", "mean": 2.53, "tensor": [[2.73, 0, 0], [0, 2.73, 0], [0, 0, 2.12]]}, {"site": "N", "mean": -3.3, "tensor": [[-3.88, 0, 0], [0, -3.88, 0], [0, 0, -2.14]]}, {"site": "F", "mean": -1.75, "tensor": [[-1.58, 0, 0], [0, -1.58, 0], [0, 0, -2.11]]}]}, "ground_state": {"method": "r²SCAN", "program": "dft", "energy_above_hull_meV_per_atom": 0, "magnetic_order": "none"}, "notes_on_the_results": {"notes": ["Where the gap without exact exchange is narrow or closed, as it is here, HSE06's electronic permittivity can be far off.", "The remaining notes are on the crystal's structure and ground state.", "Learned potentials relaxed some other structures of this formula and put them higher, and DFT didn't calculate them, so one may still be lower."]}, "run_times": {"this_property": ["HSE06 single point (4 atoms, 108 k-points): 12 s on 16 vCPUs (AMD EPYC).", "HSE06 DFPT permittivity and Born charges with their ground state (4 atoms, 108 k-points, 144-point k-mesh for the field's response in a reduced basis, 3×3×3 k-mesh for the exact exchange in that response): 4.0 min on 16 vCPUs (AMD EPYC).", "Together these used 67 vCPU-minutes."]}}